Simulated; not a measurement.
{"formula": "NaSrInAs2", "space_group": "C2/m", "property": "spin–orbit splittings at the band edges", "method": {"name": "r²SCAN with spin–orbit coupling", "program": "dft", "known_error": "In our tests on 11 semiconductors with no atom heavier than tellurium, r²SCAN's split-off energies were typically 5% under the measured ones (in Carrier and Wei, arXiv:cond-mat/0403409), while its gaps are usually too narrow, and its spin splittings have had only one test against measurement (Sakano et al., arXiv:1205.3005)."}, "notes": ["The bands, and so the gap, were made self-consistent with spin–orbit coupling, with no atom moved.", "The crystal has an inversion, which with time reversal keeps every level twofold, so no band's spins are split."], "caution": "The crystal's structure or ground state is in some doubt; see the notes after the results.", "values": {"r²SCAN_gap_without_the_coupling_eV": 0.6, "r²SCAN_gap_with_the_coupling_eV": 0.57, "valence_top_at": "Γ", "conduction_bottom_at": "Γ", "valence_spin_splitting_meV": 0, "valence_spin_splitting_coefficient_α_eV_Å": 0, "conduction_spin_splitting_meV": 0, "conduction_spin_splitting_coefficient_α_eV_Å": 0}, "structure": {"cell": {"a": 15.747, "b": 4.408, "c": 10.775, "beta": 129.76}, "sites": [["Na", "4i", 0.1452, 0, 0.3987], ["Sr", "4i", 0.2814, 0, 0.8587], ["In", "4i", 0.4564, 0, 0.3103], ["As", "4i", 0.0868, 0, 0.8713], ["As", "4i", 0.3351, 0, 0.4072]], "relaxed_in": "r²SCAN+rVV10", "starting_structure": "a calculated one from the Alexandria database"}, "ground_state": {"method": "r²SCAN+rVV10", "program": "dft", "energy_above_hull_meV_per_atom": 65, "magnetic_order": "none"}, "notes_on_the_results": {"notes": ["Without the coupling, neither edge is a threefold level that lies clear of the other bands, so no split-off energy is given.", "The remaining notes are on the crystal's structure and ground state.", "At its size, the gap in r²SCAN+rVV10 is typically 20 to 40% too narrow, by our tests, and can be under half the real one."]}, "run_times": {"this_property": ["r²SCAN single point, 2 runs (10 atoms): 12 s (40 k-points) and 18 s (135 k-points) on 4 vCPUs (Intel Xeon).", "r²SCAN single point with band energies (10 atoms, 81 k-points, bands at 147 k-points): 24 s on 16 vCPUs (Intel Xeon).", "r²SCAN single point with band energies, 2 runs (10 atoms, 81 k-points): 16 s (bands at 10 k-points) and 18 s (bands at 15 k-points) on 4 vCPUs (Intel Xeon).", "r²SCAN+SOC single point with band energies (10 atoms, 60 k-points, with a search for the band edges over many further k-points): 17 s on 16 vCPUs (Intel Xeon).", "Together these used 15 vCPU-minutes."]}}